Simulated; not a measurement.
{"formula": "SrCa2Pd2Pt7", "space_group": "R-3m", "property": "vacancy", "of": {"defect": "Pd vacancy", "charge": 0}, "method": {"name": "r²SCAN supercell, relaxed in a fixed cell", "program": "dft", "known_error": "In 25 pure metals the vacancy's energy was 0.3 eV from the measured one on average and up to 1.1 eV off; no alloy or metallic compound was checked, and of magnetic compounds only two oxides, whose O vacancies were 0.3 and 0.9 eV too high."}, "notes": ["It is in a supercell of 48 atoms that repeats every 10.8 Å.", "In the compound the chemical potential of Pd is at most its element's, and wherever it is lower, the vacancy costs less by as much.", "The values leave out spin–orbit coupling."], "values": {"formation_energy_with_its_atom_put_in_its_element_eV": 0.87, "the_same_with_no_atom_moved_eV": 0.99, "element_as": "fcc Pd (space group Fm-3m, ferromagnetic in r²SCAN, unlike the real metal; the moments lower that metal by about 10 meV per Pd atom)", "change_of_net_moment_muB": 0.0}, "structure": {"cell": {"a": 5.396, "c": 26.492}, "sites": [["Sr", "3a", 0, 0, 0], ["Ca", "6c", 0, 0, 0.1414], ["Pd", "6c", 0, 0, 0.332], ["Pt", "3b", 0, 0, 0.5], ["Pt", "18h", 0.1651, 0.8349, 0.248]], "relaxed_in": "r²SCAN", "starting_structure": "a calculated one from the Open Quantum Materials Database"}, "ground_state": {"method": "r²SCAN", "program": "dft", "energy_above_hull_meV_per_atom": 0, "magnetic_order": "none"}, "notes_on_the_results": {"notes": ["Relaxing moves the nearest atoms: 6 Pt by 0.02 Å inwards; 3 Sr by 0.14 Å inwards; 3 Pd by 0.03 Å outwards.", "A learned potential (PET-OMat) gave DFT its first guess, and found no other low minimum by pushing the atoms around this vacancy."]}, "run_times": {"this_property": ["The learned potential PET-OMat, relaxations of a supercell with a vacancy (47 atoms, 1 defect position): 26 s on 16 vCPUs (Intel Xeon).", "r²SCAN relaxation in a fixed cell, 2 runs (16 k-points, 4 steps): 15 s (47 atoms) and 22 s (48 atoms) on 16 vCPUs (AMD EPYC).", "r²SCAN single point, 4 runs: from 12 s (12 atoms, 784 k-points) to 95 s (47 atoms, 196 k-points) on 16 vCPUs (AMD EPYC), summing to 2.6 min.", "r²SCAN single point, 2 runs: 9 s (12 atoms, 64 k-points) and 45 s (47 atoms, 16 k-points) on 4 vCPUs (AMD EPYC).", "Together these used 63 vCPU-minutes.", "Its runs, timed or not, include those on the perfect crystal, but not any shared ones behind its element's energy."]}}